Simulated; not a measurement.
{"formula": "Cu2CdSnSe2S2", "space_group": "Fmm2", "property": "band gap", "method": {"name": "HSE06, without phonons or spin–orbit coupling, but for the values that name the coupling", "program": "dft", "known_error": "In our tests on 80 compounds of Cu or Ag, HSE06 missed the measured gap by 0.35 eV on average, and was usually too narrow."}, "notes": ["The change that spin–orbit coupling makes to the gap is from HSE06 made self-consistent with it.", "The remaining notes are on the crystal's structure and ground state.", "The ground state's two gaps alone don't show whether spin–orbit coupling has inverted the bands."], "values": {"band_gap_eV": 0.86, "gap_type": "direct", "valence_top_at": "Γ", "conduction_bottom_at": "Γ", "least_direct_gap_eV": 0.86, "band_gap_with_spin_orbit_eV": 0.82, "least_direct_gap_with_spin_orbit_eV": 0.82}, "structure": {"cell": {"a": 8.077, "b": 8.073, "c": 11.194}, "sites": [["Cu", "8b", 0.25, 0.25, 0], ["Cd", "4a", 0, 0, 0.2284], ["Sn", "4a", 0, 0, 0.7347], ["Se", "8d", 0.2465, 0, 0.8779], ["S", "8c", 0, 0.2393, 0.598]], "relaxed_in": "r²SCAN", "starting_structure": "a calculated one from the Open Quantum Materials Database"}, "ground_state": {"method": "r²SCAN", "program": "dft", "energy_above_hull_meV_per_atom": 20, "band_gap_eV": 0.19, "band_gap_with_spin_orbit_eV": 0.17, "magnetic_order": "none"}, "run_times": {"this_property": ["HSE06 single point with band energies, 2 runs (8 atoms, 75 k-points): 65 s (bands at 2 k-points) and 75 s (bands at 4 k-points) on 16 vCPUs.", "HSE06 single point (8 atoms, 75 k-points): 39 s on 16 vCPUs (Intel Xeon).", "HSE06+SOC single point with band energies, 4 runs (8 atoms, 75 k-points): from 3.6 min (bands at 1 k-point) to 12 min (bands at 15 k-points) on 32 vCPUs (Intel Xeon), summing to 39 min.", "Together these used 22 vCPU-hours."]}}